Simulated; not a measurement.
{"material": "AlN with B on 25% of the cation sites, with the dopants filling whole columns along c, stress-free", "series": ["AlN with 12 B on cation sites, in a cell of 48 formula units, stress-free: the dopants' arrangement changes", "AlN with 12 X on cation sites, in a cell of 48 formula units, with the dopants filling whole columns along c, stress-free: the element X changes", "AlN with n B on cation sites, in a cell of 48 formula units, with the dopants filling whole columns along c, stress-free: the number n changes"], "method": "Plane-wave PAW DFT in our DFT code, with static nuclei, in a neutral periodic cell of 48 formula units, Al36B12N48. Structures were searched with the learned potential PET-MAD, which also proposed the steps, and relaxed on r²SCAN+rVV10's forces at the k-point (¼, ¼, ¼). Values in r²SCAN, PBEsol and LDA are each relaxed again in that functional, on its own lattice, and HSE06's are single points on the r²SCAN+rVV10 structures. Energies, gaps and charges are taken on four k-points that include Γ, after a search for lower electronic states, which also tries spin in the main method, and in the others if the gap is narrow. A gap is between the last filled and the first empty level there, a defect's included. The smooth cutoff is centred at 570 eV, or 510 eV in HSE06. The cell's size and c/a are free, and it keeps its hexagonal or cubic shape. Coordinations are Hoppe's effective ones, with their weighted bond lengths. The layered structure is the wurtzite's own cell, relaxed with each column's mean buckling held at zero, so it needn't be a minimum. Rock salt and zinc blende have a quasi-random arrangement of their own. Two cells' levels are lined up by the mean electrostatic potential at their N atoms. There is no vibrational, surface or interface energy.", "known_errors": ["The checks against measurements give mean differences, for r²SCAN+rVV10 unless another method is named. Our marks were set beforehand. A value's is in brackets, and changes between compositions or stresses have to be within 50% of their size, with 80% going the right way.", "The lattice constant a, against AlScN and GaScN films: 0.8% off on 13 values (mark 1%); the changes are 31% off; 9 of 9 go the right way. This met our marks.", "The ratio c/a, against AlScN, AlBN, GaScN and ZnMgO films: 0.9% off on 20 values (mark 1.5%); the changes are 33% off; 12 of 12 go the right way. This met our marks.", "The HSE06 gap, against AlScN, AlBN, AlYN and ZnMgO films: 12% off on 13 values (mark 10%); the changes are 39% off; 7 of 8 go the right way. This missed our marks.", "The dopant's share past which rock salt is lower than wurtzite, against where it first appears in films: 33% off on 4 values (mark 25%). This missed our marks. It's 49% against 35 to 40% in AlScN, 37% against 58% in ZnMgO, and 19% against 30% in AlCrN.", "Other dopants weren't checked, nor the effects of vacancies or strain.", "VASP's r²SCAN+rVV10 differs by 1% on 7 energies (of 339 meV per formula unit on average).", "In undoped crystals, on 33 energies (of 350 meV per formula unit on average), the differences from the RPA are 3% for r²SCAN+rVV10, 5% for r²SCAN, 9% for PBEsol, 6% for LDA and 4% for HSE06.", "A doped cell's stress-free phases are searched twice, the second time harder. So a lower form may remain.", "Another quasi-random arrangement of the dopants changed 36 energies between phases by 5% on average, and 27 meV per formula unit at most."], "energy_over_the_wurtzite_phase_meV_per_formula_unit": {"layered hexagonal (held flat)": {"r²SCAN+rVV10": 467.4, "r²SCAN": 337.0, "PBEsol": 312.0, "LDA": 320.2, "HSE06": 474.0, "methods_agree_on_the_sign": "yes"}, "zinc blende": {"r²SCAN+rVV10": 65.3, "r²SCAN": 65.3, "PBEsol": 64.3, "LDA": 64.6, "HSE06": 70.9, "methods_agree_on_the_sign": "yes"}}, "lowest_of_these": {"r²SCAN+rVV10": "wurtzite", "r²SCAN": "wurtzite", "PBEsol": "wurtzite", "LDA": "wurtzite", "HSE06": "wurtzite"}, "changes": {"from": "AlN with B on 25% of the cation sites, stress-free", "the wurtzite phase's own energy, in meV per formula unit": {"r²SCAN+rVV10": -21.5, "r²SCAN": -20.6, "PBEsol": -23.1, "LDA": -24.2, "HSE06": -22.3, "methods_agree_on_the_sign": "yes"}, "the layered hexagonal (held flat) phase's energy over the wurtzite phase's, in meV per formula unit": {"r²SCAN+rVV10": 176.3, "r²SCAN": 49.2, "PBEsol": 31.4, "LDA": 29.3, "HSE06": 180.2, "methods_agree_on_the_sign": "yes"}, "the zinc blende phase's energy over the wurtzite phase's, in meV per formula unit": {"r²SCAN+rVV10": 21.5, "r²SCAN": 20.7, "PBEsol": 23.0, "LDA": 24.2, "HSE06": 22.4, "methods_agree_on_the_sign": "yes"}, "the wurtzite phase's gap, in eV": {"r²SCAN+rVV10": 0.66, "r²SCAN": 0.66, "PBEsol": 0.56, "LDA": 0.74, "HSE06": 0.67, "methods_agree_on_the_sign": "yes"}, "the wurtzite phase's last filled and first empty levels, in eV": {"HSE06": [-0.45, 0.22]}}, "phases": {"wurtzite": {"search": "PET-MAD relaxed 51 starts, of which 51 kept this phase, and r²SCAN+rVV10 refined 2.", "r²SCAN+rVV10": {"a_A": 2.979, "c_A": 4.758, "c_over_a": 1.597, "mean_u": 0.3827, "least_and_most_buckling_of_a_column_A": [0.43, 0.81], "volume_per_cation_site_A3": 18.28, "by_element": {"Al": {"coordination": 4.0, "bond_A": 1.872, "bader_charge_e": 2.5}, "B": {"coordination": 3.8, "bond_A": 1.633, "bader_charge_e": 2.2}, "N": {"coordination": 3.5, "bond_A": 1.777, "bader_charge_e": -2.42}}}, "r²SCAN": {"a_A": 2.982, "c_A": 4.765}, "PBEsol": {"a_A": 2.985, "c_A": 4.758}, "LDA": {"a_A": 2.963, "c_A": 4.722}, "gap_eV": {"r²SCAN+rVV10": 5.1, "r²SCAN": 5.11, "PBEsol": 4.34, "LDA": 4.56, "HSE06": 5.86}}, "layered hexagonal (held flat)": {"r²SCAN+rVV10": {"a_A": 3.062, "c_A": 4.461, "c_over_a": 1.457, "mean_u": 0.5, "least_and_most_buckling_of_a_column_A": [0.0, 0.0], "volume_per_cation_site_A3": 18.11, "by_element": {"Al": {"coordination": 3.5, "bond_A": 1.865, "bader_charge_e": 2.52}, "B": {"coordination": 2.9, "bond_A": 1.561, "bader_charge_e": 2.22}, "N": {"coordination": 2.8, "bond_A": 1.731, "bader_charge_e": -2.44}}}, "r²SCAN": {"a_A": 3.195, "c_A": 4.095}, "PBEsol": {"a_A": 3.199, "c_A": 4.093}, "LDA": {"a_A": 3.175, "c_A": 4.056}, "gap_eV": {"r²SCAN+rVV10": 2.19, "r²SCAN": 3.79, "PBEsol": 3.16, "LDA": 3.18, "HSE06": 2.87}, "last_filled_and_first_empty_levels'_shifts_from_the_wurtzite_phase_eV": {"HSE06": [2.28, -0.71]}}, "rock salt": {"search": "PET-MAD relaxed 27 starts, of which 0 kept this phase, and r²SCAN+rVV10 refined 2.", "not_found": "In r²SCAN+rVV10 it distorted past our own limit of 0.40 Å rms. It ended 0.40 Å rms from that lattice's sites. That end lies at +572.7 meV per formula unit from the wurtzite phase."}, "zinc blende": {"search": "PET-MAD relaxed 51 starts, of which 51 kept this phase, and r²SCAN+rVV10 refined 2.", "r²SCAN+rVV10": {"a_A": 4.187, "volume_per_cation_site_A3": 18.35, "by_element": {"Al": {"coordination": 4.0, "bond_A": 1.869, "bader_charge_e": 2.49}, "B": {"coordination": 3.9, "bond_A": 1.646, "bader_charge_e": 2.18}, "N": {"coordination": 3.6, "bond_A": 1.783, "bader_charge_e": -2.41}}}, "r²SCAN": {"a_A": 4.195}, "PBEsol": {"a_A": 4.192}, "LDA": {"a_A": 4.16}, "gap_eV": {"r²SCAN+rVV10": 3.66, "r²SCAN": 3.42, "PBEsol": 2.99, "LDA": 3.05, "HSE06": 4.32}, "last_filled_and_first_empty_levels'_shifts_from_the_wurtzite_phase_eV": {"HSE06": [-0.15, -1.68]}}}, "r²SCAN+rVV10_structure_of_the_wurtzite_phase": {"cell_A": [[8.937, 0.0, 0.0], [0.0, 10.319, 0.0], [0.0, 0.0, 9.516]], "fractional_positions": {"Al": "0.0064 0.9983 0.0004; 0.1745 0.2499 0.0013; 0.9968 0.1721 0.2513; 0.1774 0.4248 0.2482; 0.0064 0.9983 0.5004; 0.1745 0.2499 0.5013; 0.9968 0.1721 0.7513; 0.1774 0.4248 0.7482; 0.0017 0.4994 0.9995; 0.1815 0.7425 0.9977; 0.9951 0.6625 0.2497; 0.1779 0.9102 0.2492; 0.0017 0.4994 0.4995; 0.1815 0.7425 0.4977; 0.9951 0.6625 0.7497; 0.1779 0.9102 0.7491; 0.4910 0.2599 0.9998; 0.3379 0.1656 0.2499; 0.4910 0.2599 0.4998; 0.3379 0.1656 0.7499; 0.4946 0.7407 0.9984; 0.4957 0.9082 0.2499; 0.4946 0.7407 0.4984; 0.4957 0.9082 0.7499; 0.6563 0.0045 0.0012; 0.8320 0.2601 0.0015; 0.6619 0.1835 0.2518; 0.6563 0.0045 0.5012; 0.8320 0.2601 0.5015; 0.6619 0.1835 0.7518; 0.6588 0.5014 0.9971; 0.8243 0.7468 0.9996; 0.8247 0.9127 0.2512; 0.6588 0.5014 0.4972; 0.8243 0.7468 0.4996; 0.8247 0.9127 0.7512", "B": "0.3354 0.9964 0.0036; 0.4973 0.4294 0.2500; 0.3354 0.9964 0.5036; 0.4973 0.4294 0.7500; 0.3415 0.5028 0.9878; 0.3486 0.6510 0.2494; 0.3415 0.5028 0.4878; 0.3486 0.6510 0.7494; 0.8297 0.4213 0.2563; 0.8297 0.4213 0.7563; 0.6589 0.6559 0.2553; 0.6589 0.6559 0.7553", "N": "0.0007 0.9947 0.1970; 0.1696 0.2529 0.1961; 0.9997 0.1705 0.4467; 0.1897 0.4266 0.4491; 0.0007 0.9947 0.6970; 0.1696 0.2529 0.6961; 0.9997 0.1705 0.9467; 0.1897 0.4266 0.9491; 0.9817 0.4903 0.1972; 0.1920 0.7311 0.1964; 0.0016 0.6714 0.4456; 0.1889 0.9201 0.4476; 0.9817 0.4903 0.6972; 0.1920 0.7311 0.6964; 0.0016 0.6714 0.9456; 0.1889 0.9201 0.9476; 0.3372 0.9994 0.1708; 0.4951 0.2806 0.1968; 0.3364 0.1460 0.4469; 0.4806 0.4275 0.4236; 0.3372 0.9994 0.6708; 0.4951 0.2806 0.6968; 0.3364 0.1460 0.9469; 0.4806 0.4275 0.9237; 0.3557 0.5094 0.1795; 0.5014 0.7275 0.1999; 0.3375 0.6432 0.4223; 0.4795 0.9181 0.4482; 0.3557 0.5094 0.6795; 0.5014 0.7275 0.6999; 0.3375 0.6432 0.9223; 0.4795 0.9181 0.9482; 0.6601 0.0083 0.1971; 0.8307 0.2753 0.1977; 0.6622 0.1752 0.4465; 0.8312 0.4230 0.4221; 0.6601 0.0083 0.6971; 0.8308 0.2753 0.6977; 0.6622 0.1752 0.9465; 0.8312 0.4230 0.9221; 0.6627 0.5023 0.2024; 0.8069 0.7370 0.1960; 0.6620 0.6658 0.4206; 0.8292 0.9180 0.4464; 0.6627 0.5023 0.7024; 0.8069 0.7370 0.6960; 0.6620 0.6658 0.9206; 0.8292 0.9180 0.9464"}}, "run_times": ["one phase's search with PET-MAD, and its r²SCAN+rVV10 relaxations in our DFT code, 4 runs (96 atoms): 134 to 272 s each on 8 vCPUs (AMD EPYC).", "one phase's search with PET-MAD, and its r²SCAN+rVV10 relaxations in our DFT code, 2 runs (96 atoms): 203 to 329 s each on 4 vCPUs (AMD EPYC).", "one route's r²SCAN+rVV10 relaxations and elastic bands in our DFT code, with starts and steps from PET-MAD (96 atoms): 956 s on 8 vCPUs (Intel Xeon).", "r²SCAN+rVV10 single points in our DFT code, with a search for lower electronic states and Bader charges (96 atoms): 531 s on 8 vCPUs (Intel Xeon).", "the phases, bands and saddle relaxed again in r²SCAN, in our DFT code, with steps from PET-MAD (96 atoms): 470 s on 8 vCPUs (AMD EPYC).", "r²SCAN single points in our DFT code, with a search for lower electronic states (96 atoms): 49 s on 8 vCPUs (AMD EPYC).", "the phases, bands and saddle relaxed again in PBEsol, in our DFT code, with steps from PET-MAD (96 atoms): 5,065 s on 8 vCPUs (Intel Xeon).", "PBEsol single points in our DFT code, with a search for lower electronic states (96 atoms): 149 s on 8 vCPUs (Intel Xeon).", "the phases, bands and saddle relaxed again in LDA, in our DFT code, with steps from PET-MAD (96 atoms): 3,455 s on 8 vCPUs (Intel Xeon).", "LDA single points in our DFT code, with a search for lower electronic states (96 atoms): 74 s on 8 vCPUs (Intel Xeon).", "HSE06 single points in our DFT code, with a search for lower electronic states (96 atoms): 804 s on 16 vCPUs (Intel Xeon)."]}